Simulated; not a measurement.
{"formula": "La3S4", "space_group": "I-43d", "property": "the elastic constants, and the bulk, shear and Young's moduli, in a hybrid", "method": {"name": "small strains in a hybrid, starting from the crystal as relaxed in r²SCANh", "program": "dft", "run_in": "r²SCANh", "as_run": ["The DFT code strained the relaxed crystal in r²SCANh. Its stresses are corrected for a coarse k-mesh by runs of r²SCAN. r²SCAN has next to no gap there, so a second coarse mesh checks that correction. With unscreened exchange a metal's shear constants may be further off."], "in_general": "The crystal is strained slightly along each independent direction, in the hybrid that relaxed it and its own magnetic order. Each cell's atoms are relaxed on a coarse k-mesh, and r²SCAN's change of stress on a fine one corrects for that, except in a magnetic or correlated insulator, or where a strain nearly closes r²SCAN's gap. The moduli are Hill's means at 0 K. The DFT code relaxes the crystal and each strained cell's atoms, and gives the stresses. Our own scripts combine them and fit the constants.", "caveats": ["Those differ slightly, which adds to the error of any difference between the runs, and can by itself fail a check."]}, "caution": "Some of these results are doubtful; see the notes after them.", "structure": {"cell": {"a": 8.749}, "sites": [["La", "12a", 0.375, 0, 0.25], ["S", "16c", 0.0741, 0.0741, 0.0741]], "relaxed_in": "r²SCANh", "starting_structure": "a measured one from the Crystallography Open Database"}, "values": {"bulk_modulus_in_GPa": 84, "shear_modulus_in_GPa": 22, "Young's_modulus_in_GPa": 61}, "notes_on_the_results": {"notes": ["The DFT code strained the relaxed crystal in r²SCANh. Its stresses are corrected for a coarse k-mesh by runs of r²SCAN. r²SCAN has next to no gap there, so a second coarse mesh checks that correction. With unscreened exchange a metal's shear constants may be further off.", "Elastic constants in GPa (atoms relaxed under strains of about 2%): C₁₁ = 106, C₁₂ = 72.5, C₄₄ = 26.7.", "A polycrystal, by Hill's mean: bulk modulus 83.5 GPa, shear modulus 22.1 GPa, Young's modulus 60.9 GPa, Poisson's ratio 0.38.", "A strain moves atoms by up to 0.10 Å, so a constant may depend on the strain's size.", "With 64 k-points on the coarse mesh in place of 32, the bulk and shear moduli are 83.7 and 22.4 GPa, and single strains' stiffnesses move by up to 2%.", "Held at r²SCANh's lattice and not its own, and with its atoms relaxed, r²SCAN gives a bulk modulus of 80.0 GPa and a shear modulus of 27.3 GPa."], "on_the_method": {"caveats": ["With 64 k-points on the coarse mesh in place of 32, the bulk and shear moduli are 83.7 and 22.4 GPa, and single strains' stiffnesses move by up to 2%."]}}, "run_times": {"this_calculation": ["r²SCAN relaxation in a fixed cell for the elastic constants, 3 runs (14 atoms, 8×8×8 k-mesh): from 32 s (3 steps) to 4.5 min (7 steps) on 16 vCPUs, summing to 6.5 min.", "r²SCANh relaxation in a fixed cell for the elastic constants, 2 runs (14 atoms, 32 k-points, 6 steps): 4.4 to 12 min each on 16 vCPUs (AMD EPYC).", "r²SCAN single point for the elastic constants, 4 runs (14 atoms): from 14 s (32 k-points) to 18 s (4×4×4 k-mesh) on 4 vCPUs (Intel Xeon), summing to 63 s.", "r²SCAN single point for the elastic constants, 2 runs (14 atoms, 8×8×8 k-mesh): 14 to 15 s each on 16 vCPUs (AMD EPYC).", "r²SCANh single point for the elastic constants, 2 runs (14 atoms, 4×4×4 k-mesh): 2.0 to 2.9 min each on 16 vCPUs (AMD EPYC).", "Together these used 7.5 vCPU-hours."]}}